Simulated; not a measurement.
{"formula": "Ag2HgICl3", "space_group": "Cm", "property": "effective masses", "method": {"name": "r²SCAN+rVV10 without spin–orbit coupling or phonons, as the bare bands' conductivity masses, averaged over each edge's carriers at 300 K", "program": "The DFT code and BoltzTraP2 26.3.1", "known_error": "In our tests against HSE06 with spin–orbit coupling, r²SCAN's mean masses were 8% off for the electrons of 12 semiconductors and 13% off for the holes of nine, which were mostly too light."}, "notes": ["A carrier's mass is the harmonic mean over directions.", "The distance to the next band is the least at one k-point, among the states within 0.1 eV of the edge.", "Spin–orbit coupling on its heavy atoms can change the masses markedly.", "Coordinates of k are in the reciprocal axes of the conventional cell.", "The remaining notes are on the crystal's structure and ground state.", "r²SCAN+rVV10 puts Cu's and Ag's filled d levels too high, so such a compound's gap is typically 1 to 2 eV too narrow, and can close."], "structure": {"cell": {"a": 13.54, "b": 4.215, "c": 6.785, "beta": 112.15}, "sites": [["Ag", "2a", 0, 0, 0], ["Ag", "2a", 0.2536, 0, 0.2186], ["Hg", "2a", 0.523, 0, 0.5308], ["I", "2a", 0.3707, 0, 0.695], ["Cl", "2a", 0.1386, 0, 0.8088], ["Cl", "2a", 0.6215, 0, 0.2941], ["Cl", "2a", 0.8784, 0, 0.2159]], "relaxed_in": "r²SCAN+rVV10", "starting_structure": "a calculated one from the Open Quantum Materials Database"}, "values": {"electron_mass_mₑ": 0.41, "electron_masses_by_direction_mₑ": {"at 14° from [10−1]": 0.3, "at 25° from [101]": 0.46, "along b": 0.56}, "electron_density_of_states_mass_mₑ": 0.41, "effective_density_of_conduction_states_at_300_K_per_cm3": 6.7e+18, "conduction_bottom_at": "Γ", "distance_to_the_next_conduction_band_eV": 1.8, "hole_mass_mₑ": 1.9, "hole_masses_by_direction_mₑ": {"at 2° from c": 1.1, "along b": 2.8, "at 2° from the normal to the bc plane": 3.2}, "hole_density_of_states_mass_mₑ": 4.9, "effective_density_of_valence_states_at_300_K_per_cm3": 2.7e+20, "valence_top_at": "near k = (0.45, 0.1, 0)", "distance_to_the_next_valence_band_eV": 0.12}, "ground_state": {"method": "r²SCAN+rVV10", "program": "dft", "energy_above_hull_meV_per_atom": 23, "magnetic_order": "none"}, "notes_on_the_results": {"notes": ["The valence band comes within 0.02 eV of its top at a point near k = (0.41, 0.1, 0) too.", "The remaining notes are on the crystal's structure and ground state.", "The crystal's relaxation began in space group P1 with 7 atoms in the primitive cell, and ended within 0.03 Å of the higher symmetry of space group Cm."]}, "run_times": {"this_property": ["r²SCAN+rVV10 single point with band energies, 5 runs (7 atoms, 60 k-points): from 13 s (bands at 163 k-points) to 20 s (bands at 306 k-points) on 16 vCPUs (Intel Xeon), summing to 79 s.", "r²SCAN+rVV10 single point with band energies (7 atoms, 60 k-points, bands at 1 k-point): 13 s on 4 vCPUs (Intel Xeon).", "BoltzTraP2, band interpolation and Boltzmann transport (7 atoms, 3 bands, 705 irreducible k-points): 17 s on 4 vCPUs (Intel Xeon).", "Together these used 23 vCPU-minutes."]}}